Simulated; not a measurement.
{"formula": "Ba2ScHfSe6", "space_group": "Fm-3m", "property": "optical response and colour of a metal", "method": {"name": "r²SCAN+rVV10", "program": "dft", "known_error": "In our tests on 21 metals, its reflectance near 633 nm missed the measured one by 4 percentage points in the median, but by 19 to 28 in copper, TiN and AuAl₂, and in an earlier test by 38 in VN."}, "notes": ["The spectrum is that of independent particles, without local fields or spin–orbit coupling. The free electrons' damping isn't calculated, but taken as 0.1 eV. The transitions between bands are smeared by 0.1 eV, and their lifetimes, which would smooth peaks and dips, are left out.", "A reflectance is a flat surface's at normal incidence, and the colour is that of its mirror reflection in daylight. They and ε are means over polarisations. The film is free-standing and has that mean ε, and the sunlight is AM1.5G. The sphere is far smaller than the wavelength, and a value for a range is a mean over photon energy.", "The lowest plasmon is taken as the first energy at which ε₁ rises through zero with an ε₂ under 2, or under 5 if that zero is sharp. The strongest peak of energy loss can lie far higher."], "values": {"unscreened_plasma_energy_of_free_electrons_eV": 2.3, "lowest_plasmon_eV": 0.9, "interband_onset_eV": null, "width_of_clear_window_above_plasmon_eV": 0.64, "reflectance_percent": {"450 nm": 32, "550 nm": 28, "633 nm": 28, "650 nm": 27}, "permittivity_at_633_nm": {"ε1": 9.7, "ε2": 3.2}, "interband_ε2": {"0.5 eV": 4.9, "0.75 eV": 1.1, "1 eV": 0.36, "1.25 eV": 0.14, "1.5 eV": 0.78, "2 eV": 3.5, "3 eV": 8.5, "5 eV": 6.2}, "colour_CIELAB": {"L*": 61, "a*": 2, "b*": -4, "C*": 4}, "sunlight_absorbed_by_an_opaque_piece_percent": 71, "daylight_through_a_10_nm_film_percent": 56, "absorption_of_a_small_sphere_in_water_um2_per_um3": {"400 to 700 nm": 7.0, "700 to 1350 nm": 1.8}, "mean_interband_ε2_from_800_to_2500_nm": 0.91}, "structure": {"cell": {"a": 10.402}, "sites": [["Ba", "8c", 0.25, 0.25, 0.25], ["Sc", "4a", 0, 0, 0], ["Hf", "4b", 0.5, 0.5, 0.5], ["Se", "24e", 0.2504, 0, 0]], "relaxed_in": "r²SCAN+rVV10", "starting_structure": "a calculated one from the Alexandria database"}, "ground_state": {"method": "r²SCAN+rVV10", "program": "dft", "energy_above_hull_meV_per_atom": 106, "magnetic_order": "none"}, "notes_on_the_results": {"notes": ["With the transitions between bands, the lowest plasmon lies at 0.90 eV, where the mean ε₁ rises through zero and ε₂, with the free electrons' part, is 1.3.", "Up to 8 eV, the mean ε₂ of the transitions between bands has local peaks of 13 at 3.2 eV and 7.2 at 6.4 eV. It is already over 1 at 0.3 eV, the lowest energy that is looked at, so no onset is given. But it falls under 1 higher up. Counting only energies below 5 eV, it stays there longest from 0.77 eV, and that stretch ends at 1.54 eV. It stays under 1 from the plasmon up to 1.54 eV, which is a clear window of 0.64 eV.", "Between 0.5 and 5 eV, a small sphere of it in water absorbs with its most prominent peak at 0.77 eV, where its cross-section for each volume is 39 μm² per μm³ and ε is −3.3 + 2.1i. By 5 eV that cross-section has risen further, to 49. The sphere's plasmon needs ε₁ near −3.5 and a small ε₂."]}, "run_times": {"this_property": ["r²SCAN+rVV10 single point with independent-particle optics (10 atoms, 6×6×6 k-mesh, 174 bands, k·p interpolation between the k-points): 42 s on 4 vCPUs (Intel Xeon)."]}}